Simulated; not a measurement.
{"material": "amorphous As₅₀Se₃₄Te₁₆", "nominal_atomic_percent": {"As": 50.0, "Se": 34.0, "Te": 16.0}, "how_its_cells_were_made": "A learned potential (a NEP) cooled 6 melts of about 100 atoms (starting temperature 1200 K) at 0.7 K/ps, under 0.3 GPa, and another, PET-MAD, annealed them. VASP, in r²SCAN+rVV10 without spin, then relaxed each glass's atoms and volume at 0 K. The melts were cooled under a load, which was chosen to bring six trial glasses near their measured densities. So fast a quench leaves more disorder than a real glass has, and the composition may really crystallise or unmix.", "cell": "Number 6 of 6. One cell's values scatter about the glass's.", "atoms_in_the_cell": {"As": 50, "Se": 34, "Te": 16}, "structure": {"method": "A learned potential's quench, last relaxed in r²SCAN+rVV10 by our DFT code.", "cubic_cell_side_angstrom": 14.37, "positions_angstrom": {"As": [[8.46, 14.18, 0.09], [0.16, 6.73, 3.24], [13.23, 6.95, 8.97], [12.04, 4.19, 4.16], [6.54, 2.63, 14.21], [2.68, 1.82, 5.12], [3.51, 11.0, 5.67], [12.31, 4.41, 11.63], [11.51, 13.66, 4.37], [6.01, 0.21, 14.34], [13.82, 3.81, 9.76], [3.58, 7.16, 11.52], [11.25, 10.18, 4.86], [4.65, 13.1, 11.33], [1.94, 0.77, 10.74], [7.91, 3.2, 1.84], [5.23, 9.6, 3.24], [12.19, 7.3, 0.64], [3.55, 10.74, 8.12], [12.71, 13.14, 11.61], [13.04, 1.47, 9.53], [4.14, 4.65, 3.43], [3.37, 6.6, 7.62], [8.61, 8.46, 0.77], [7.36, 4.53, 5.66], [12.78, 11.93, 5.79], [1.32, 1.84, 7.27], [7.73, 10.8, 0.71], [10.39, 14.17, 7.68], [11.76, 1.06, 11.61], [7.06, 7.52, 13.46], [8.97, 8.32, 4.33], [11.04, 2.12, 8.21], [6.71, 9.33, 11.74], [5.86, 2.99, 4.35], [13.97, 3.86, 13.42], [14.27, 1.67, 3.61], [1.49, 6.9, 12.91], [3.7, 4.52, 14.07], [1.81, 9.25, 13.68], [8.92, 6.57, 12.09], [13.97, 11.72, 0.44], [6.88, 11.31, 4.01], [7.72, 9.84, 5.81], [9.48, 13.51, 9.89], [3.07, 13.2, 1.91], [1.05, 13.41, 13.62], [8.53, 4.84, 9.09], [1.28, 7.62, 6.75], [1.86, 12.82, 5.16]], "Se": [[5.35, 12.52, 5.47], [14.09, 10.15, 12.96], [1.91, 7.97, 4.45], [7.25, 5.07, 11.11], [1.64, 0.61, 1.01], [3.85, 3.03, 1.62], [3.29, 9.55, 11.78], [11.28, 11.93, 10.09], [3.91, 0.95, 12.1], [2.27, 4.2, 4.81], [8.42, 1.72, 12.93], [12.31, 6.78, 11.26], [9.66, 11.14, 6.44], [3.11, 12.18, 14.1], [9.38, 2.7, 9.85], [13.19, 8.63, 2.39], [0.18, 11.26, 4.37], [13.27, 6.06, 5.14], [7.69, 11.29, 12.77], [2.44, 6.27, 0.67], [2.22, 6.28, 9.72], [10.65, 8.87, 13.96], [13.12, 14.13, 2.7], [13.37, 3.55, 2.3], [6.51, 4.25, 7.88], [5.29, 14.09, 2.2], [4.79, 2.01, 6.24], [3.1, 1.87, 8.91], [2.46, 12.77, 10.4], [5.85, 13.92, 9.36], [12.42, 4.87, 8.1], [13.13, 1.6, 13.57], [5.45, 10.02, 0.89], [12.88, 2.15, 5.49]], "Te": [[1.96, 3.58, 12.27], [8.8, 8.57, 10.36], [8.14, 0.44, 6.49], [9.28, 2.76, 5.48], [10.58, 11.72, 2.8], [7.49, 12.0, 9.01], [6.53, 7.36, 3.8], [8.92, 0.88, 2.42], [9.76, 4.1, 0.19], [11.69, 12.66, 13.97], [10.53, 5.95, 2.19], [0.6, 13.66, 7.3], [11.44, 8.55, 7.8], [9.59, 6.86, 6.51], [5.0, 8.53, 8.15], [1.13, 9.83, 8.13]]}}, "density": {"method": "The volume that VASP's r²SCAN+rVV10 gave after the learned potential's quench.", "known_error": "It was about 4% under the measured density in 32 chalcogenide glasses and films.", "g_per_cm3": 4.74}, "thermal_conductivity": {"method": "Calculated by the harmonic theory of Allen and Feldman, in r²SCAN+rVV10 without spin, by our plane-wave PAW DFT code. That relaxed the cell's atoms again at its volume, to 0.003 eV/Å, and found its force constants by perturbation theory, at 300 eV and Γ. They were interpolated to 4×4×4 wavevectors, with the long-ranged forces of the Born charges. A mode's diffusivity sums its couplings to the others by the heat flux, and we gave that sum's delta function a Gaussian's standard deviation of 0.38 meV, which is four spacings of the lower half of the modes. The modes have Bose–Einstein statistics, and the structure is frozen at every temperature. Anharmonicity, the long free paths of sound waves, any electrons' heat and a film's interfaces are left out.", "known_error": "It usually reads low, and it failed its check on changes. For about 35 chalcogenide glasses and films at room temperature, it gave a median of about 0.75 of the measured value, and 0.6 to 1.15 for eight in ten. Most bulk selenides read about 0.7, as did Ge₂Sb₂Te₅, the best-measured film, while one laboratory's films and two Te-rich glasses mostly read high. It followed the changes among bulk Ge–Ga–Se glasses, but among like tellurides it did worse than assuming none. Other temperatures are unchecked, and many such glasses soften or crystallise below 600 K.", "at_300_k_w_per_m_k": 0.134, "along_x_y_and_z_at_300_k_w_per_m_k": [0.126, 0.133, 0.143], "by_temperature_w_per_m_k": {"100 K": 0.123, "150 K": 0.129, "200 K": 0.132, "250 K": 0.133, "300 K": 0.134, "400 K": 0.135, "500 K": 0.135, "600 K": 0.135}}, "dielectric_response": {"method": "Perturbation theory in r²SCAN+rVV10 by our DFT code, on one shifted k-point, with the ions' part from the harmonic modes at Γ. One soft mode can dominate that part in a cell.", "known_error": "These weren't checked against measurements, and defect levels in a quenched cell's gap can inflate them. In 99 chalcogenide cells the electronic constant was a median 6% above that of a method in VASP, and the static one 9%.", "electronic_dielectric_constant": 10.5, "static_dielectric_constant": 13.1, "mean_born_charges_e": {"As": 1.02, "Se": -1.21, "Te": -0.6}}, "run_times": ["r²SCAN+rVV10 relaxation, perturbation theory with a field and Allen–Feldman sums in our DFT code (100 atoms): 1,202 s on 16 vCPUs (AMD EPYC)."]}